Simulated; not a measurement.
{"formula": "La5GaTe8", "space_group": "I-4", "property": "electronic permittivity and Born charges", "method": {"name": "HSE06 perturbation theory, with the ions held, on the structure from r²SCAN+rVV10", "program": "dft", "known_error": "In our tests of HSE06 on 19 crystals without moments, the electronic permittivity was typically 2% from the measured one, and at worst 35% too low."}, "notes": ["The indices and the reflectance, at normal incidence, hold well below the gap and above the vibrations, and the polarisability is by Clausius and Mossotti's relation. A single permittivity is a mean over directions, and the single index and the reflectance follow from the mean electronic permittivity. The principal indices are listed lowest first, and the birefringence is their spread.", "Tensors have x along a and y in the plane of a and b, and a Born tensor is that of the atom at its site's listed position, with a row for each direction of the field. An element's sites are numbered in the structure's order.", "The structure's stability wasn't tested in HSE06.", "The values leave out spin–orbit coupling.", "The remaining notes are on the crystal's structure and ground state.", "Without spin–orbit coupling, a narrow gap in r²SCAN+rVV10 of a compound of Sb, Te, Hg or Tl can be too wide as well as too narrow."], "caution": "Some of these results are doubtful; see the notes after them.", "values": {"electronic_permittivity": 10.9, "refractive_index": 3.3, "principal_refractive_indices": [3.256, 3.318, 3.318], "birefringence": 0.062, "reflectance_below_the_gap": 0.286, "electronic_polarisability_Å3_per_formula_unit": 82.6, "electronic_permittivity_tensor": [[11.0, 0, 0], [0, 11.0, 0], [0, 0, 10.6]], "born_charges_e": [{"site": "La1", "mean": 4.24, "tensor": [[4.16, 0.07, 0], [-0.07, 4.16, 0], [0, 0, 4.42]]}, {"site": "La2", "mean": 4.11, "tensor": [[4.16, 0.15, -0.06], [0.09, 4.08, 0.12], [-0.04, 0.02, 4.09]]}, {"site": "Ga", "mean": 2.58, "tensor": [[2.75, 0.06, 0], [-0.06, 2.75, 0], [0, 0, 2.23]]}, {"site": "Te1", "mean": -2.92, "tensor": [[-3.05, 0.18, 0.29], [0.3, -2.62, -0.28], [0.28, -0.23, -3.08]]}, {"site": "Te2", "mean": -2.9, "tensor": [[-3.03, -0.3, -0.27], [-0.28, -2.99, -0.05], [-0.4, 0.01, -2.67]]}]}, "structure": {"cell": {"a": 9.654, "c": 9.678}, "sites": [["La", "2a", 0, 0, 0], ["La", "8g", 0.128, 0.2475, 0.6217], ["Ga", "2c", 0, 0.5, 0.25], ["Te", "8g", 0.0749, 0.1751, 0.2967], ["Te", "8g", 0.0757, 0.3232, 0.9432]], "relaxed_in": "r²SCAN+rVV10", "starting_structure": "a guess, made by putting other elements into another crystal's structure, and relaxing or resizing it with learned potentials"}, "ground_state": {"method": "r²SCAN+rVV10", "program": "dft", "energy_above_hull_meV_per_atom": 31, "magnetic_order": "none"}, "notes_on_the_results": {"notes": ["Where the gap without exact exchange is narrow or closed, as it is here, HSE06's electronic permittivity can be far off."]}, "run_times": {"this_property": ["HSE06 single point (14 atoms, 3×3×3 k-mesh): 47 s on 16 vCPUs (Intel Xeon).", "HSE06 DFPT permittivity and Born charges with their ground state (14 atoms, 3×3×3 k-mesh, further k-points of its own for the field's response): 4.7 min on 32 vCPUs (Intel Xeon).", "Together these used 2.7 vCPU-hours."]}}